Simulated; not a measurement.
{"formula": "BaYF5", "space_group": "C2/c", "property": "lattice thermal conductivity", "of": {"temperature_K": 300}, "method": {"name": "the phonons' Boltzmann equation with three-phonon, four-phonon and isotope scattering, and wave-like tunnelling between branches, on forces from r²SCAN", "program": "The DFT code, phono3py 4.13 and FourPhonon 1.3, with our own scripts for the force constants", "known_error": "In our test of r²SCAN near 300 K on 44 crystals that are bonded in three dimensions, it lay typically 13% above single crystals' measured values and 50% above polycrystals', and one in ten was off by a factor of 2."}, "notes": ["The crystal is taken as perfectly ordered, and any mixing of its elements on one kind of site, as in a solid solution, would usually lower the conductivity, and greatly if their masses differ widely.", "The conductivity is a mean over directions, for the perfect lattice as it is at 0 K, whether or not that survives to this temperature.", "The force constants were fitted to the forces in 100 randomly displaced supercells, with Born charges found by perturbation theory with r²SCAN.", "The strongest bonds set the cubic forces' share, which says little of a loosely held atom.", "The carriers' medians are weighted by the heat that each mode carries, and that of the free path needn't be the product of the other two. These medians follow whichever modes still carry the heat, so more scattering can raise them.", "Branches are counted from the lowest at each wavevector.", "The phonons' mesh has 594 wavevectors, and a listed mode's share of the heat is that of all its equivalent wavevectors together. The modes nearest Γ also stand for the longer waves that the mesh misses, so their shares, and those of the lowest frequencies, depend on the mesh.", "Tunnelling between branches is in the conductivity, and is left out of the shares of the heat and of the medians.", "An element's sites are numbered in the order in which the structure lists them.", "Wavevectors q are in the reciprocal axes of the conventional cell. After ≡ comes the shortest equivalent one.", "The remaining notes are on the crystal's structure and ground state.", "The gap of a halide in r²SCAN is typically 25 to 35% too narrow, by our tests."], "caution": "The crystal's structure or ground state is in some doubt; see the notes after the results.", "structure": {"cell": {"a": 4.424, "b": 16.165, "c": 5.865, "beta": 92.67}, "sites": [["Ba", "4e", 0, 0.1726, 0.25], ["Y", "4e", 0, 0.4262, 0.25], ["F", "4e", 0, 0.882, 0.25], ["F", "8f", 0.0112, 0.3162, 0.011], ["F", "8f", 0.227, 0.4655, 0.5934]], "relaxed_in": "r²SCAN", "starting_structure": "a calculated one from the Materials Project"}, "values": {"conductivity_W_per_m_K": 2.4, "conductivity_by_axis_W_per_m_K": {"a": 2.8, "b": 1.6, "c": 2.6}, "principal_conductivities_W_per_m_K": [1.6, 2.3, 3.2], "isotopically_pure_conductivity_W_per_m_K": 2.4, "conductivity_in_100_nm_grains_W_per_m_K": 2.0, "conductivity_by_axis_within_one_100_nm_grain_W_per_m_K": {"a": 2.4, "b": 1.3, "c": 2.2}, "frequency_below_which_heat_is_carried_in_100_nm_grains_cm-1": {"50%": 65, "90%": 222}, "percent_of_heat_by_the_lowest_three_branches_in_100_nm_grains": 56, "lattice_thermal_diffusivity_mm2_per_s": 0.96, "isochoric_heat_capacity_MJ_per_m3_K": 2.46, "heat_carriers": {"median_free_path_nm": 12, "median_speed_km_per_s": 2.4, "median_lifetime_ps": 4.2, "percent_of_heat_capacity_that_carries_half_the_heat": 1.1}, "frequency_below_which_heat_is_carried_cm-1": {"50%": 54, "90%": 193}, "percent_of_heat_by_frequency_cm-1": {"0 to 50": 47, "50 to 100": 28, "100 to 150": 11, "150 to 200": 4, "200 to 250": 3, "250 to 300": 3, "over 300": 4}, "percent_of_heat_by_branch": {"1": 18, "2": 27, "3": 18, "4": 6, "5": 4, "6": 3, "7 to 42": 24}, "modes_that_carry_the_most_heat": [{"branch": 3, "at": "q = (0, 1/3, 0)", "equivalent_wavevectors": 2, "frequency_cm-1": 35, "speed_km_per_s": 4.9, "lifetime_ps": 17, "percent_of_heat": 2.6}, {"branch": 3, "at": "q = (1/11, 0, 0)", "equivalent_wavevectors": 2, "frequency_cm-1": 35, "speed_km_per_s": 5.0, "lifetime_ps": 15, "percent_of_heat": 2.5}, {"branch": 3, "at": "q = (1/11, 1/3, 0)", "equivalent_wavevectors": 4, "frequency_cm-1": 46, "speed_km_per_s": 4.7, "lifetime_ps": 9.6, "percent_of_heat": 2.3}, {"branch": 2, "at": "q = (0, 0, 1/9)", "equivalent_wavevectors": 2, "frequency_cm-1": 21, "speed_km_per_s": 3.3, "lifetime_ps": 37, "percent_of_heat": 2.3}, {"branch": 2, "at": "q = (1/11, 0, 0)", "equivalent_wavevectors": 2, "frequency_cm-1": 22, "speed_km_per_s": 3.1, "lifetime_ps": 34, "percent_of_heat": 2.1}, {"branch": 3, "at": "q = (0, 0, 1/9)", "equivalent_wavevectors": 2, "frequency_cm-1": 29, "speed_km_per_s": 4.5, "lifetime_ps": 18, "percent_of_heat": 2.1}, {"branch": 2, "at": "q = (0, 1/3, 0)", "equivalent_wavevectors": 2, "frequency_cm-1": 18, "speed_km_per_s": 2.6, "lifetime_ps": 39, "percent_of_heat": 1.8}, {"branch": 1, "at": "q = (0, 1/3, 1/9)", "equivalent_wavevectors": 4, "frequency_cm-1": 23, "speed_km_per_s": 2.5, "lifetime_ps": 28, "percent_of_heat": 1.8}], "heat_capacity_weighted_anharmonic_linewidth_percent_of_frequency": 3.7, "cubic_forces_at_classical_thermal_displacements_percent_of_harmonic": 18, "four_phonon_percent_of_heat_carrying_phonons_scattering": 13, "tunnelling_percent_of_conductivity": 16}, "ground_state": {"method": "r²SCAN", "program": "dft", "energy_above_hull_meV_per_atom": 8, "magnetic_order": "none"}, "notes_on_the_results": {"notes": ["The direction of the lowest principal value lies along b.", "The conductivity would be 14% higher without four-phonon scattering, and unchanged in the relaxation-time approximation.", "Our own correction for the longest sound waves, which phono3py's mesh samples poorly, gives 11% of the conductivity.", "The grains' walls are taken to scatter every phonon. The conductivity in grains includes 0.39 W/(m K) of tunnelling, which was calculated again with the walls' scattering added to the modes' widths. The values by axis within one grain include tunnelling.", "Tunnelling isn't calculated again for the mean values without four-phonon scattering and with one isotope of each element, but is held at 0.39 W/(m K).", "By the fitted force constants, the lowest optical mode at Γ is 57 cm⁻¹, with 49% of its kinetic energy on F (29% on F3 and 13% on F1), 38% on Ba and 14% on Y; and the lowest mode of the waves that double the cell, at the zone-boundary point q = (1, 0, 0) ≡ (0, 1, 0), is 27 cm⁻¹, with 68% of its kinetic energy on Ba and 24% on F (16% on F2). Under 40 cm⁻¹ the fit can be off by tens of cm⁻¹, and can hide a weak instability. A mode can be low because its atoms are heavy, so these shares needn't show which atom is held most loosely.", "A separate calculation of its harmonic spectrum, by frozen waves, found no imaginary mode at its own wavevectors.", "The remaining notes are on the crystal's structure and ground state.", "Learned potentials relaxed some other structures of this formula and put them higher, and DFT didn't calculate them, so one may still be lower."]}, "run_times": {"this_property": ["Drawing of randomly displaced supercells: 2 s on 4 vCPUs (AMD EPYC).", "r²SCAN single point, 34 runs: from 13 s (70 atoms, 2 k-points) to 32 s (42 atoms, 2×2×2 k-mesh) on 4 vCPUs (AMD EPYC), summing to 11 min.", "r²SCAN single point, 70 runs: from 7 s (70 atoms, 4 k-points) to 15 s (70 atoms, 2×2×2 k-mesh) on 16 vCPUs (AMD EPYC), summing to 11 min.", "r²SCAN DFPT permittivity and Born charges with their ground state (14 atoms, 40 k-points, further k-points of its own for the field's response): 9 s on 16 vCPUs (AMD EPYC).", "phono3py and FourPhonon, phonon Boltzmann transport with three-phonon scattering and randomly sampled four-phonon processes, after a fit of force constants to given forces (14 atoms, 594 three-phonon q-points): 5.0 min on 16 vCPUs (Intel Xeon).", "Together these used 5.1 vCPU-hours."]}}